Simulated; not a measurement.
{"formula": "C18H14Cl2OTi", "space_group": "P-1", "property": "refractive index and optical absorption", "method": {"name": "r²SCAN+rVV10 by independent particles, moved to HSE06's gap, without excitons, local fields, phonons or spin–orbit coupling", "program": "dft", "known_error": "In our tests on three crystals of molecules or rare-gas atoms the refractive index was 6 to 9% too high, partly because their relaxed cells are denser than the measured ones."}, "notes": ["The onsets rest on HSE06's gap, which is too narrow in such crystals, and leave out excitons, which lower a real edge and so take back much of that error, or reverse it. In our two tests, that gap lay 0.3 and 0.4 eV above the measured edge of absorption.", "Coordinates of k are in the reciprocal axes of the conventional cell.", "The remaining notes are on the crystal's structure and ground state.", "In a crystal of molecules, the gap in r²SCAN+rVV10 was typically 35 to 45% narrower than by G₀W₀ in our tests."], "structure": {"cell": {"a": 7.007, "b": 9.516, "c": 12.164, "alpha": 74.92, "beta": 81.36, "gamma": 86.77}, "sites": [["Ti", "2i", 0.087, 0.4584, 0.2252], ["H", "2i", 0.0211, 0.0863, 0.8212], ["H", "2i", 0.0028, 0.3941, 0.5816], ["H", "2i", 0.0069, 1.0047, 0.3309], ["H", "2i", 0.1569, 0.3293, 0.9237], ["H", "2i", 0.17, 0.0585, 0.024], ["H", "2i", 0.1844, 0.029, 0.4854], ["H", "2i", 0.2384, 0.61, 0.5766], ["H", "2i", 0.3376, 0.5673, 0.7872], ["H", "2i", 0.3861, 0.0836, 0.8395], ["H", "2i", 0.4088, 0.672, 0.2603], ["H", "2i", 0.417, 0.3061, 0.5841], ["H", "2i", 0.4715, 0.8707, 0.5302], ["H", "2i", 0.4453, 0.1346, 0.2071], ["H", "2i", 0.4967, 0.6222, 0.9304], ["C", "2i", 0.045, 0.3133, 0.7648], ["C", "2i", 0.0708, 0.4064, 0.6523], ["C", "2i", 0.0786, 0.8198, 0.1937], ["C", "2i", 0.1326, 0.9359, 0.3501], ["C", "2i", 0.1541, 0.3709, 0.8322], ["C", "2i", 0.1953, 0.5199, 0.6498], ["C", "2i", 0.1941, 0.8362, 0.2856], ["C", "2i", 0.2048, 0.828, 0.0795], ["C", "2i", 0.2327, 0.9494, 0.4373], ["C", "2i", 0.2482, 0.4969, 0.7606], ["C", "2i", 0.2393, 0.9629, 0.0015], ["C", "2i", 0.2966, 0.7055, 0.0501], ["C", "2i", 0.3579, 0.7499, 0.3097], ["C", "2i", 0.361, 0.9772, 0.8982], ["C", "2i", 0.3947, 0.8622, 0.4614], ["C", "2i", 0.4247, 0.7193, 0.9484], ["C", "2i", 0.4558, 0.855, 0.8721], ["C", "2i", 0.4573, 0.7626, 0.3971], ["O", "2i", 0.2633, 0.57, 0.1192], ["Cl", "2i", 0.0314, 0.2758, 0.1483], ["Cl", "2i", 0.2602, 0.3485, 0.3674]], "relaxed_in": "r²SCAN+rVV10", "starting_structure": "a measured one from the Crystallography Open Database"}, "values": {"refractive_index_at_long_wavelengths": 1.86, "electronic_permittivity": 3.45, "refractive_index_at_589_nm": 1.93, "refractive_index_at_589_nm_by_polarisation": {"at 15° from a": 1.83, "at 29° from c": 1.94, "at 32° from b": 2.01}, "birefringence_at_long_wavelengths": 0.138, "birefringence_at_589_nm": 0.179, "abbe_number": 15, "onset_of_direct_absorption_at_1_per_μm_eV": 3.26, "onset_above_band_gap_eV": 0.03, "onset_of_direct_absorption_at_10_per_μm_eV": 3.48, "direct_absorption_at_589_nm_per_μm": 0, "efficiency_of_an_ideal_solar_cell_0.5_μm_thick_by_direct_absorption_percent": 2.2}, "ground_state": {"method": "r²SCAN+rVV10", "program": "dft", "energy_above_hull_meV_per_atom": 168, "magnetic_order": "none"}, "notes_on_the_results": {"notes": ["Every transition is moved up by 0.86 eV, which makes the least direct gap 3.25 eV, as in HSE06. That is also its band gap, to within 0.02 eV.", "The transition across r²SCAN+rVV10's least direct gap, at the zone-boundary point k = (0, 0, 0.5), is forbidden or nearly so: its Kane energy 2|p|²/m is under 0.01 eV. The first transition at that point whose mean Kane energy is 1 eV or more lies 2.25 eV higher.", "Some polarisation reaches 1 per μm at 3.25 eV, and at 3.88 eV all of them do, a spread of 0.63 eV. The first polarisation lies at 30° from c and the last at 42° from a, 83° apart. In between, the strongest absorption falls back to 1.8 per μm, at 3.42 eV.", "Up to 10 eV, the mean ε₂, smoothed by 0.1 eV, has peaks of 2.3 at 3.6 eV, 7.0 at 6.1 eV, 2.9 at 7.8 eV and 1.4 at 9.0 eV.", "The remaining notes are on the crystal's structure and ground state.", "Its volume ends 5% smaller than in the measured structure from which it began. The calculation leaves out thermal and zero-point expansion."]}, "run_times": {"this_property": ["HSE06 single point with band energies (72 atoms, 12 k-points, bands at 6 k-points): 39 s on 32 vCPUs (AMD EPYC).", "r²SCAN+rVV10 single point with independent-particle optics (72 atoms, 24 k-points, 310 bands, k·p interpolation between the k-points): 1.9 min on 16 vCPUs (Intel Xeon).", "r²SCAN+rVV10 single point with independent-particle optics (72 atoms, 24 k-points, 1 k-point for the optics, 105 empty bands): 57 s on 16 vCPUs (Intel Xeon).", "Together these used 66 vCPU-minutes."]}}